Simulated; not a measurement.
{"formula": "Mg3Si2O5(OH)4", "space_group": "P31m", "property": "piezoelectric response", "method": {"name": "r²SCAN+rVV10, from the Berry phases and stresses of strained cells, the Born charges and the vibrations at Γ, at 0 K, with the response to a field in r²SCAN", "program": "dft", "known_error": "In our tests of r²SCAN on three crystals like wurtzite, d₃₃ was 2 to 20% from the measured one, and a soft crystal's coefficients, or those whose electrons' and atoms' parts largely cancel, can be much further off."}, "notes": ["The H nuclei's zero-point motion is left out, and can change the response greatly where a hydrogen bond is short or a group of atoms turns easily.", "The coefficients are the independent ones of one domain, in Voigt's notation, with x along a and y in the plane of a and b. e is for a held strain, and d for a free crystal. Both change sign in the inverted crystal.", "The remaining notes are on the crystal's structure and ground state.", "The gap in r²SCAN+rVV10 is typically 20 to 30% too narrow, by our tests."], "caution": "Some of these results are doubtful; see the notes after them.", "structure": {"cell": {"a": 5.302, "c": 7.216}, "sites": [["Mg", "3c", 0.3316, 0, 0], ["H", "1a", 0, 0, 0.2891], ["H", "3c", 0.6527, 0, 0.7329], ["Si", "2b", "1/3", "2/3", 0.3837], ["O", "1a", 0, 0, 0.1562], ["O", "2b", "1/3", "2/3", 0.1629], ["O", "3c", 0.5076, 0, 0.4675], ["O", "3c", 0.6656, 0, 0.8657]], "relaxed_in": "r²SCAN+rVV10", "starting_structure": "a measured one from the Crystallography Open Database"}, "values": {"largest_longitudinal_e_C_per_m2": 0.53, "largest_longitudinal_d_pC_per_N": 5.7, "largest_shear_d_pC_per_N": 4.9, "size_of_hydrostatic_d_pC_per_N": 6.4, "largest_longitudinal_g_mV_m_per_N": 146, "largest_thickness_coupling_k2_percent": 8.0, "largest_shear_thickness_coupling_k2_percent": 3.8, "largest_clamped_film_e31f_C_per_m2": 0.26, "largest_harvesting_figure_GPa": 1.3, "e_C_per_m2": {"e11": 0.17, "e15": 0.04, "e31": 0.22, "e33": 0.53}, "d_pC_per_N": {"d11": 1.1, "d15": 3.9, "d31": 0.4, "d33": 5.7}, "elastic_constants_GPa": {"C11": 240, "C12": 86.8, "C13": 17.8, "C33": 91.6, "C44": 10.5, "C15": -2.0}}, "ground_state": {"method": "r²SCAN+rVV10", "program": "dft", "energy_above_hull_meV_per_atom": 0, "magnetic_order": "none"}, "notes_on_the_results": {"notes": ["The longitudinal e is largest in size along c, at +0.53 C/m². Of that, +0.15 comes from the electrons with the atoms held, and +0.38 from the atoms' shifts, to which the vibration at 392 cm⁻¹ (72% O and 23% Mg, by kinetic energy) gives +0.43.", "A plate's most nearly longitudinal thickness vibration has a coupling k² of up to 8.0%, with the plate's normal along c. Along it, the static permittivity with the cell held is 4.0, and the stiffness against stretching is 92 GPa. A shear thickness vibration's k² is up to 3.8%, with the normal along (x, y, z) = (−0.62, 0.00, 0.79). Its motion is along (x, y, z) = (0.33, 0.00, 0.94), with an e of 0.30 C/m² in size and a stiffness at zero field of 55.8 GPa. The static permittivity along that normal is 4.8.", "In a film that its substrate holds in the plane, the transverse coefficient e₃₁,f, which is the charge on its faces for a stretch in the plane, is up to 0.26 C/m² in size, with the film's normal along (x, y, z) = (−0.94, 0.00, 0.33). With that normal, e₃₁,f is +0.26 C/m² for a stretch along (x, y, z) = (0.00, 1.00, 0.00), against +0.04 for one across that. Of the +0.26, +0.03 comes from the electrons with the atoms held, and +0.23 from the atoms' shifts, to which the vibration at 434 cm⁻¹ (55% O and 37% Mg, by kinetic energy) gives +0.31. The harvesting figure e₃₁,f²/ε is up to 1.3 GPa, with the normal along (x, y, z) = (−0.91, 0.00, 0.41), where e₃₁,f is 0.25 C/m² in size and the film's relative permittivity is 5.7.", "In size, the largest longitudinal d is 5.7 pC/N, along c. The largest voltage coefficient g of a plate with electrodes on its faces, which is d over the free crystal's permittivity, both along its normal, is 146 mV m/N, along c. The largest shear coefficient of any cut is 4.9 pC/N in size, with the field along (x, y, z) = (−0.85, 0.00, 0.53), and the shear in a plane that contains the field. The hydrostatic coefficient, which is the polarisation that an equal pressure on all sides gives, is 6.4 pC/N in size. For a field along the polar axis, in whichever sense gives the larger result, the least of the three principal strain coefficients is 0.4 pC/N. That is no further from zero than its error of 0.8 pC/N, so its sign isn't settled."]}, "run_times": {"this_property": ["r²SCAN+rVV10 finite-difference Γ-point phonons with their ground state (18 atoms, 81 k-points): 65 s on 16 vCPUs (AMD EPYC).", "r²SCAN DFPT permittivity and Born charges with their ground state (18 atoms, 81 k-points, further k-points of its own for the field's response): 10 s on 16 vCPUs (AMD EPYC).", "r²SCAN+rVV10 single point with Berry-phase polarisation, 5 runs (18 atoms, 100 k-points): 8 to 23 s each on 4 vCPUs (AMD EPYC), summing to 78 s.", "Together these used 25 vCPU-minutes."]}}